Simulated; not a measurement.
{"step": "Si–H → bare Si + H on a nearby anion", "site": "a dangling bond on Si, backed by three O", "place": "3.6 Å into the amorphous SiO₂ from interface 2, strained Si₀.₅Ge₀.₅(001) under SiO₂", "stack": "SiO₂ on strained Si₀.₅Ge₀.₅(001)", "series": ["the step X–H → bare X + H on a nearby anion (X is the site's own atom), at the dangling bonds in a stack of SiO₂ on strained Si₀.₅Ge₀.₅(001)", "X–H → bare X + H on a nearby anion (X is the site's own atom), at the dangling bond that H113 leaves in a stack of SiO₂ on Si(001) (model 3), and in stacks of the same bonding, by the channel's share of Ge"], "model": "The clean cell has 208 atoms and is 10.9 × 10.9 Å in the plane. It repeats 18 Å of Si₀.₅Ge₀.₅ and 12 Å of amorphous SiO₂, with no vacuum. In the plane the Si₀.₅Ge₀.₅ has r²SCAN's lattice constant of Si (a = 5.444 Å). The alloy is ordered, but its atoms that bond to the film's anions are all Si, and so are those that bear H. Its band edges are those of a 16-atom cell, which in r²SCAN lay within 0.06 eV (about 10% of the gap) of the mean of six random 64-atom ones. The film is one small, fully bonded network of about 2.2 g/cm³, which stands in for the glass. The channel's atoms with one, two and three bonds to O number 2, 5 and 2 at interface 1, and 2, 5 and 0 at interface 2. The cell has the bonds of a model of SiO₂ on Si(001). That is one of 48 networks that were annealed by switching bonds under a model of springs, with six H atoms on chosen sorts of site. The learned potential PET-MAD relaxed the lowest, and r²SCAN chose among eight for a low energy, a clean gap, a small field in the channel and a usual density. The cell was aged until 47 anneals and pushes with PET-MAD proposed nothing that r²SCAN put 0.01 eV lower. r²SCAN then relaxed its atoms and its period. A real interface has many local structures, and this is only one. The disorder of so small a cell leaves a built-in field of about 0.5 V/nm in the film, in HSE06, which shifts its levels with depth.", "method": "Plane-wave PAW DFT in our DFT code, with waves that fade out about a cutoff of 510 eV and end at 561, the one k-point (¼, ¼, ¼) and 0.01 eV of Gaussian smearing. A model of springs sketched routes for this step, with its possible partners and the sides from which they meet. A learned potential followed those, and proposed 4 routes. The meta-GGA r²SCAN took a single point at each one's top, and relaxed the ends of the lowest 3, with all atoms free in a fixed lattice. It ran a climbing-image nudged elastic band of five inner images on 3 of them, and the one with about the lowest top is given, with a preference for the named bonds and for low ends. The screened hybrid HSE06 then relaxed that route's ends and band again. The values in the double range-separated hybrid HISS are single points on HSE06's structures. The values in the GGA RPBE are single points on r²SCAN's structures. The periodic images of each stage's fitted dipole are removed by this study's own model of layered dielectrics. Every functional's start, top and end were solved with a search for lower electronic states. This is one step at one site of one model, and another mechanism can be lower. The energies have no vibrations, tunnelling or temperature.", "known_errors": "Against 10 measured activation energies of H₂'s reaction with dangling bonds and of the H's loss, with zero-point terms, HSE06 was 0.35 eV off on average (16% of their size). That missed our marks, but beat predicting no change between like cases. The others' mean misses were: HISS 0.36 eV (17%), r²SCAN 0.39 eV (18%). At the Si and Ge of a channel, its barriers counted from H₂ in the gas were on average 0.33 eV too low (21%), and its energies to free an H atom 0.48 eV too high (18%). Some of the measured barriers count from H₂ dissolved in the oxide, which could move that first error by 0.1 eV (6%) either way. Those are all in Si, SiGe, SiC or SiO₂, and no other material's, passivant's or step's energy was checked. In 162 cases drawn at random, a wider search from another seed found a top over 0.1 eV lower in r²SCAN for 11, by up to 1.05 eV (65% of its barrier). In 124 cases, VASP's r²SCAN barrier on the same structures differed by 0.01 eV on average (0.9%).", "conventions": "The reaction energy is the end's less the start's. Each is this route's own local minimum, with the reactants or the products side by side, and their lowest form can lie well under it. Atoms keep their numbers in the clean stack, but for added ones and the site's own H, which follow those, and z runs across the layers. Each near atom is given in one periodic image, so a bond may cross the cell's edge. An IAO charge is an atom's charge in our DFT code's intrinsic atomic orbitals.", "bonds_in_HSE06": {"broken": ["Si112–O151", "Si112–H209"], "formed": ["O151–H209"]}, "barrier_eV": {"HSE06": 3.75, "HISS": 4.07, "r²SCAN": 3.71, "RPBE": 3.46}, "reverse_barrier_eV": {"HSE06": 1.29, "HISS": 1.38, "r²SCAN": 1.14, "RPBE": 1.18}, "reaction_energy_eV": {"HSE06": 2.46, "HISS": 2.69, "r²SCAN": 2.57, "RPBE": 2.29}, "agreement_of_the_functionals": {"spread_of_the_barrier": "0.61 eV, or 16% of HSE06's barrier", "all_give_the_reaction_energy_one_sign": true}, "paths": {"HSE06": {"distance_along_it_angstrom": [0.0, 0.83, 1.88, 3.26, 4.25, 5.19, 6.31], "uncorrected_energy_eV": [0.0, 0.3, 3.75, 2.61, 2.48, 2.52, 2.46], "lengths_angstrom": {"Si112–O151": [1.64, 1.65, 2.0, 2.47, 2.46, 2.45, 2.45], "Si112–H209": [1.47, 1.46, 1.61, 2.75, 2.98, 2.97, 2.99], "O151–H209": [2.54, 2.3, 1.26, 0.97, 0.97, 0.97, 0.97]}}, "r²SCAN": {"distance_along_it_angstrom": [0.0, 0.69, 1.35, 2.05, 2.8, 3.67, 4.45], "uncorrected_energy_eV": [0.0, 0.11, 1.18, 3.71, 2.97, 2.68, 2.57], "lengths_angstrom": {"Si112–O151": [1.64, 1.64, 1.69, 2.02, 2.45, 2.42, 2.41], "Si112–H209": [1.47, 1.46, 1.46, 1.62, 2.37, 2.78, 2.95], "O151–H209": [2.54, 2.43, 1.95, 1.25, 0.97, 0.97, 0.97]}}}, "hydrogen's_vibrations_in_r²SCAN": {"moving_atoms_with_all_others_held": ["H209"], "harmonic_modes_per_cm": {"start": [816, 851, 2265], "top": ["1240i", 809, 1824], "end": [528, 965, 3468]}, "zero_point_energy_to_add_eV": {"barrier": {"H": -0.081, "D": -0.057}, "reverse_barrier": {"H": -0.144, "D": -0.102}, "reaction_energy": {"H": 0.064, "D": 0.045}}}, "rates": {"about": "Estimates as (kT/h) exp(−barrier/kT), with any zero-point term above, and with no entropy or tunnelling. They are for atoms that already lie as at that end, so the supply of a reactant isn't in them. A barrier under 0.15 eV has none, nor has a path with no top between its ends, or an end that is held or that lies over a dip. The isotope ratio is from the harmonic partition functions of the modes above. An error of 0.1 eV is a factor of 18 at 125 °C, and of 6 at 400 °C.", "forward at 125 °C": {"log10_per_second": {"HSE06": -33.5, "HISS": -37.6, "r²SCAN": -33.0, "RPBE": -29.9}, "spread_in_decades": 7.7, "rate_over_that_with_D_for_every_moving_H": 2.1}, "forward at 400 °C": {"log10_per_second": {"HSE06": -14.3, "HISS": -16.7, "r²SCAN": -14.0, "RPBE": -12.2}, "spread_in_decades": 4.5, "rate_over_that_with_D_for_every_moving_H": 1.7}, "reverse at 125 °C": {"log10_per_second": {"HSE06": -1.6, "HISS": -2.7, "r²SCAN": 0.3, "RPBE": -0.2}, "spread_in_decades": 3.0, "rate_over_that_with_D_for_every_moving_H": 3.8}, "reverse at 400 °C": {"log10_per_second": {"HSE06": 4.6, "HISS": 3.9, "r²SCAN": 5.7, "RPBE": 5.4}, "spread_in_decades": 1.8, "rate_over_that_with_D_for_every_moving_H": 2.4}}, "electrons_in_HSE06": {"gap of Si₀.₅Ge₀.₅, eV": 0.74, "start": {"iao_charges": {"H209": -0.18, "Si112": 1.59, "O151": -0.92}}, "top": {"iao_charges": {"H209": 0.21, "Si112": 1.16, "O151": -0.87}, "localised orbitals over the valence edge of Si₀.₅Ge₀.₅": [{"eV": -1.71, "spin": "both", "filling": 1.0, "largest_shares": {"Si112": 0.27, "H209": 0.17, "O151": 0.16, "O199": 0.06}}]}, "end": {"iao_charges": {"H209": 0.4, "Si112": 0.91, "O151": -0.81}, "localised orbitals over the valence edge of Si₀.₅Ge₀.₅": [{"eV": -1.51, "spin": "both", "filling": 1.0, "largest_shares": {"Si112": 0.5, "O199": 0.08}}]}}, "ends_in_HSE06": {"start": [{"atom": "H209", "bonds_angstrom": {"Si112": 1.467}}, {"atom": "Si112", "bonds_angstrom": {"H209": 1.467, "O195": 1.613, "O199": 1.62, "O151": 1.637}, "bond_angles_degrees": [106.1, 108.6, 109.6, 109.9, 110.2, 112.3]}, {"atom": "O151", "bonds_angstrom": {"Si130": 1.619, "Si112": 1.637}, "bond_angles_degrees": [133.2]}], "end": [{"atom": "H209", "bonds_angstrom": {"O151": 0.969}}, {"atom": "Si112", "bonds_angstrom": {"O195": 1.662, "O199": 1.673}, "bond_angles_degrees": [101.0]}, {"atom": "O151", "bonds_angstrom": {"H209": 0.969, "Si130": 1.631}, "bond_angles_degrees": [118.8]}]}, "near_atoms_in_HSE06_angstrom": {"start": {"H209": [-0.72, 0.93, -0.88], "O151": [-0.31, -1.29, 0.28], "Si112": [-1.4, -0.25, -0.34], "Si130": [0.99, -2.03, -0.35], "O143": [1.88, -0.86, -1.05], "O195": [-2.17, -1.04, -1.51], "O199": [-2.47, 0.25, 0.78], "O161": [1.55, 0.53, 2.57], "O202": [1.84, 2.66, 1.0], "Si140": [3.32, -0.13, -0.84], "O164": [0.5, -3.13, -1.43], "O167": [1.86, -2.85, 0.75], "O205": [-0.13, -1.38, 3.4], "O178": [-0.41, 3.82, 0.57], "Si4": [0.94, -0.22, 3.89], "Si129": [-3.43, 1.07, 1.8], "Si121": [-2.89, -1.61, -2.82], "O160": [-2.14, -2.98, 2.52], "Si3": [-1.3, -2.46, 3.85], "O162": [-2.78, 3.87, -0.6], "O145": [-2.78, -0.52, -4.01], "O189": [-4.09, 2.37, 1.09], "O207": [-1.93, -4.93, 0.83]}, "top, those over 0.1 Å from the start": {"H209": [0.0, 0.0, 0.0], "O151": [-0.16, -1.2, 0.32], "Si112": [-1.55, 0.02, -0.44], "O143": [1.95, -0.91, -1.11], "O199": [-2.73, 0.23, 0.67], "Si129": [-3.52, 1.09, 1.79], "O189": [-4.17, 2.42, 1.13]}, "end, those over 0.1 Å from the start": {"H209": [-0.16, -1.39, 1.42], "O151": [-0.18, -1.44, 0.46], "Si112": [-1.57, 0.28, -0.62], "Si130": [1.09, -2.09, -0.33], "O199": [-2.67, 0.33, 0.64], "O167": [2.03, -2.9, 0.7], "O189": [-4.18, 2.46, 1.15]}}, "other_routes_in_r²SCAN": ["Its top lies 0.01 eV under the given one's.", "Its top lies 0.00 eV over the given one's."], "run_times": ["r²SCAN relaxation in our DFT code (208 atoms): 57 s on 16 vCPUs (AMD EPYC).", "r²SCAN single point with a search for lower states in our DFT code, 4 runs (208 atoms): 113 to 321 s each on 16 vCPUs (AMD EPYC, Intel Xeon).", "sketches of the reaction's routes from a model of springs: 3 s on 2 vCPUs (Intel Xeon).", "searches for saddles and their ends with a learned potential, and not DFT (208 atoms): 43 s on one shared H100.", "r²SCAN single point in our DFT code, 4 runs (208 atoms): 43 to 84 s each on 16 vCPUs (AMD EPYC, AMD EPYC 9755, Intel Xeon).", "r²SCAN relaxation of a reaction's end in our DFT code, 6 runs (208 atoms): 50 to 125 s each on 16 vCPUs (AMD EPYC, AMD EPYC 9755, Intel Xeon).", "r²SCAN elastic band in our DFT code, 3 runs (208 atoms): 780 to 1,073 s each on 16 vCPUs (AMD EPYC, Intel Xeon).", "HSE06 relaxation in our DFT code (208 atoms): 292 s on 16 vCPUs (AMD EPYC).", "HSE06 single point with a search for lower states in our DFT code (208 atoms): 31 s on one H200.", "HSE06 relaxation of a reaction's end in our DFT code, 2 runs (208 atoms): 211 to 493 s each on 16 vCPUs (AMD EPYC, Intel Xeon).", "HSE06 elastic band in our DFT code (208 atoms): 2,140 s on 32 vCPUs (AMD EPYC).", "HSE06 single point with a search for lower states in our DFT code, 3 runs (208 atoms): 580 to 794 s each on 32 vCPUs (AMD EPYC, Intel Xeon).", "HISS single point with a search for lower states in our DFT code, 3 runs (208 atoms): 633 to 840 s each on 32 vCPUs (AMD EPYC).", "HISS single point with a search for lower states in our DFT code (208 atoms): 64 s on one H100.", "RPBE single point with a search for lower states in our DFT code, 4 runs (208 atoms): 72 to 219 s each on 16 vCPUs (AMD EPYC, Intel Xeon).", "r²SCAN displacements of hydrogen in our DFT code, 3 runs (208 atoms): 126 to 236 s each on 16 vCPUs (AMD EPYC, Intel Xeon)."]}